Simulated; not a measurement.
{"formula": "YCu3", "space_group": "Pmmn", "property": "electric field gradients and quadrupole couplings", "method": {"name": "r²SCAN", "program": "dft", "known_error": "In our tests on 74 crystals, 83 quadrupole couplings of various elements lay typically 10% from the measured ones, and within 25% four times in five, though small ones can be far off."}, "notes": ["The gradients are for atoms at rest. Vzz is the tensor's principal value of largest size. A coupling is the size of eQVzz/h, for the isotope's tabulated quadrupole moment Q (Stone, IAEA, INDC(NDS)-0833, 2021). A site's number counts its element's sites in the structure's order."], "caution": "Some of these results are doubtful; see the notes after them.", "values": {"sites": {"Y": {"Vzz_1e21_V_per_m2": 1.64, "asymmetry": 0.1}, "Cu1": {"Vzz_1e21_V_per_m2": -2.47, "asymmetry": 0.87, "Vzz_axis": "along a", "isotope": "63Cu", "quadrupole_coupling_size_MHz": 13.1, "highest_NQR_line_MHz": 7.35}, "Cu2": {"Vzz_1e21_V_per_m2": 4.45, "asymmetry": 0.38, "Vzz_axis": "at 81° to its shortest bond (to Cu)", "isotope": "63Cu", "quadrupole_coupling_size_MHz": 23.7, "highest_NQR_line_MHz": 12.1}}}, "structure": {"origin_choice": 2, "cell": {"a": 4.167, "b": 5.867, "c": 5.401}, "sites": [["Y", "2a", 0.25, 0.25, 0.1186], ["Cu", "2b", 0.25, 0.75, 0.286], ["Cu", "4e", 0.25, 0.0357, 0.6238]], "relaxed_in": "r²SCAN", "starting_structure": "a calculated one from the Alexandria database"}, "ground_state": {"method": "r²SCAN", "program": "dft", "energy_above_hull_meV_per_atom": 49, "magnetic_order": "none"}, "notes_on_the_results": {"notes": ["By Löwdin's projections, Cu1's d orbitals hold 9.75 electrons, and dxy + dx²−y² − (dxz + dyz)/2 − dz² is 0.00, with z along the axis of Vzz; Cu2's d orbitals hold 9.76 electrons, and dxy + dx²−y² − (dxz + dyz)/2 − dz² is 0.00, with z along the axis of Vzz. These counts move charge from anions to cations, so they compare only between sites with like neighbours, and to about 0.03 electron. A positive imbalance makes Vzz more positive, but uneven p orbitals, which aren't counted, often outweigh it.", "At Y, a coarser mesh of k-points may change the gradient by up to a quarter, or by 0.04 × 10²¹ V/m² where it is small.", "Where the asymmetry is near 1, Vzz's sign and axis say little.", "The remaining notes are on the crystal's structure and ground state.", "Learned potentials relaxed some other structures of this formula and put them higher, and DFT didn't calculate them, so one may still be lower."]}, "run_times": {"this_property": ["r²SCAN single point with electric field gradients, 2 runs (8 atoms): 7 s (1,408 k-points) and 55 s (3,080 k-points) on 16 vCPUs.", "r²SCAN single point (8 atoms, 672 k-points): 53 s on 4 vCPUs (Intel Xeon).", "Together these used 20 vCPU-minutes."]}}